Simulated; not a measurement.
{"formula": "RhF3", "space_group": "Fd-3m", "property": "dielectric response", "method": {"name": "r²SCAN perturbation theory, at 0 K", "program": "dft", "known_error": "In our tests against measurements, in r²SCAN, electronic permittivities under 5, in transition metals' compounds, were typically 10% off (4 crystals), and static ones under 20 were 4% off (85, mostly measured at room temperature)."}, "notes": ["In our tests on crystals that have gaps under 1.5 eV and no Pb or Bi, the electronic permittivity was up to 40% off.", "The indices and the reflectance, at normal incidence, hold well below the gap and above the vibrations, and the polarisability is by Clausius and Mossotti's relation.", "Tensors have x along a and y in the plane of a and b, and a Born tensor is that of the atom at its site's listed position, with a row for each direction of the field.", "The listed frequencies are harmonic, at Γ and transverse, with each degenerate set given once. Stability away from Γ wasn't calculated.", "The remaining notes are on the crystal's structure and ground state.", "In our tests on compounds of Rh, Ir, Pd, Pt or Au with oxygen or a halogen, the gap in r²SCAN was typically 30 to 50% narrower than HSE06's, which may itself be too wide."], "caution": "Some of these results are doubtful; see the notes after them.", "structure": {"origin_choice": 2, "cell": {"a": 10.27}, "sites": [["Rh", "16c", 0, 0, 0], ["F", "48f", 0.3261, 0.125, 0.125]], "relaxed_in": "r²SCAN", "starting_structure": "a calculated one from the Open Quantum Materials Database"}, "values": {"static_permittivity": 4.63, "electronic_permittivity": 3.71, "ionic_permittivity": 0.92, "refractive_index": 1.93, "principal_refractive_indices": [1.927, 1.927, 1.927], "birefringence": 0.0, "reflectance_below_the_gap": 0.1, "electronic_polarisability_Å3_per_formula_unit": 7.67, "static_permittivity_tensor": [[4.63, 0, 0], [0, 4.63, 0], [0, 0, 4.63]], "electronic_permittivity_tensor": [[3.71, 0, 0], [0, 3.71, 0], [0, 0, 3.71]], "born_charges_e": [{"site": "Rh", "mean": 2.66, "tensor": [[2.66, -0.1, -0.1], [-0.1, 2.66, -0.1], [-0.1, -0.1, 2.66]]}, {"site": "F", "mean": -0.89, "tensor": [[-0.22, 0, 0], [0, -1.22, 1.06], [0, 1.06, -1.22]]}], "infrared_active_frequencies_cm-1": [195, 241, 472, 559], "permittivity_that_each_adds": [0.02, 0.11, 0.0, 0.78], "other_optical_frequencies_cm-1": [85, 152, 159, 164, 239, 305, 312, 328, 359, 388, 510, 558, 582, 590], "highest_polar_longitudinal_frequency_cm-1": 616}, "ground_state": {"method": "r²SCAN", "program": "dft", "energy_above_hull_meV_per_atom": 31, "magnetic_order": "none"}, "notes_on_the_results": {"notes": ["The least direct gap is only 1.39 eV in r²SCAN, whose gaps are usually too narrow, so the electronic permittivity and the figures that grow with it may be too large. In our tests r²SCAN's ε∞ was 7% above measurement in GaAs, but 29% in Cu₂O, whose band edge has d states.", "Of the 0.92 that the ions add to the mean permittivity, 0.78 comes from the vibration at 559 cm⁻¹ (kinetic energy 78% F and 22% Rh) and 0.11 from that at 241 cm⁻¹ (58% F and 42% Rh). The polar vibrations' mean frequency, weighted by what each adds and taken over inverse squares, is 450 cm⁻¹. That leaves out those under 241 cm⁻¹, which together add only 0.02.", "The lowest optical vibration's kinetic energy is 100% F, and the highest one's 100% F.", "The structure's symmetry forbids piezoelectricity.", "The remaining notes are on the crystal's structure and ground state.", "The crystal lies 31 meV per atom above another structure of this formula, a measured one (COD 2310599) in space group R-3c."]}, "run_times": {"this_property": ["r²SCAN DFPT Γ-point phonons, permittivity and Born charges with their ground state (16 atoms, 5×5×5 k-mesh, further k-points of its own for the field's response): 77 s on 16 vCPUs (Intel Xeon)."]}}